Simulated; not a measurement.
{"formula": "ScZr2As3", "space_group": "C2/m", "property": "Bader charges", "method": {"name": "r²SCAN, with Bader's analysis of the density", "program": "our DFT code", "known_error": "In our tests on over 100 crystals, our DFT code's and VASP's mean charges of an element differed by 0.01 e in the median, and by about 0.3 e at most, in perchlorates, where our DFT code's match a calculation with all the electrons."}, "notes": ["A Bader charge is not an oxidation state: in a salt it's usually smaller, and in an alloy it also counts how the atoms share the space.", "Our own script averages the atoms' charges, and gives any maximum of the density on a bond between two like atoms of a non-metal or metalloid to those atoms.", "Electrons between the atoms, as in an electride, count as an atom's unless the density has a maximum there."], "structure": {"cell": {"a": 14.672, "b": 3.852, "c": 9.341, "beta": 107.24}, "sites": [["Sc", "2a", 0, 0, 0], ["Sc", "2d", 0, 0.5, 0.5], ["Zr", "4i", 0.1693, 0, 0.8368], ["Zr", "4i", 0.3313, 0, 0.6643], ["As", "4i", 0.0278, 0, 0.3048], ["As", "4i", 0.3065, 0, 0.3611], ["As", "4i", 0.3619, 0, 0.9724]], "relaxed_in": "r²SCAN", "starting_structure": "a calculated one from the Alexandria database"}, "values": {"mean_charges_e": {"Sc": 1.62, "Zr": 1.64, "As": -1.63}, "mean_basin_volumes_Å3": {"Sc": 11.1, "Zr": 14.8, "As": 28.4}}, "ground_state": {"method": "r²SCAN", "program": "our DFT code", "energy_above_hull_meV_per_atom": 63, "magnetic_order": "none"}, "run_times": {"this_property": ["Our DFT code, r²SCAN single point with Bader charges (12 atoms, 400 k-points): 18 s on 16 vCPUs (AMD EPYC)."]}}